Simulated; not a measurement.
{"formula": "TbNi4As2", "space_group": "P4_2/mnm", "property": "electric field gradients and quadrupole couplings", "method": {"name": "r²SCAN", "program": "our DFT code", "known_error": "In our tests on 74 crystals, 83 quadrupole couplings of various elements lay typically 10% from the measured ones, and within 25% four times in five, though small ones can be far off."}, "notes": ["The gradients are for atoms at rest. Vzz is the tensor's principal value of largest size. A coupling is the size of eQVzz/h, for the isotope's tabulated quadrupole moment Q (Stone, IAEA, INDC(NDS)-0833, 2021).", "The gradient at Ni is less sure than the known error says. In our repeats of gradients over 0.3 × 10²¹ V/m² that passed our other checks, our DFT code's and VASP's sizes differed by over a quarter at 17 of 48 sites of Ni and 12 of 44 of Ir, against 4% of all others.", "In our tests on five metals of lanthanides with 4f in the core, each relaxed in both codes, our DFT code's and VASP's gradients at atoms other than the lanthanide and Pt differed by up to a quarter, and small ones and their asymmetries by more.", "Any hyperfine field from the 4f moments of Tb is left out.", "The remaining notes are on the crystal's structure and ground state.", "Tb is calculated as trivalent, with its 4f electrons held in the core, so their moment and levels are left out. Its PAW file is pslibrary's, regenerated with an added f projector that was set by agreement with VASP."], "caution": "Some of these results are doubtful; see the notes after them.", "structure": {"cell": {"a": 7.218, "c": 3.733}, "sites": [["Tb", "2a", 0, 0, 0], ["Ni", "8i", 0.1534, 0.5875, 0], ["As", "4f", 0.2814, 0.2814, 0]], "relaxed_in": "r²SCAN", "starting_structure": "a calculated one from the Materials Project"}, "values": {"sites": {"Tb": {"Vzz_1e21_V_per_m2": null}, "Ni": {"Vzz_1e21_V_per_m2": -1.68, "asymmetry": 0.06, "isotope": "61Ni", "quadrupole_coupling_size_MHz": 6.57, "highest_NQR_line_MHz": 3.29}, "As": {"Vzz_1e21_V_per_m2": 7.2, "asymmetry": 0.79, "Vzz_axis": "at right angles to c", "isotope": "75As", "quadrupole_coupling_size_MHz": 54.2, "highest_NQR_line_MHz": 29.8}}}, "ground_state": {"method": "r²SCAN", "program": "our DFT code", "energy_above_hull_meV_per_atom": 9, "magnetic_order_without_4f_moments": "none"}, "notes_on_the_results": {"notes": ["In 10²¹ V/m², Vzz comes out as −5.25 (asymmetry 0.40) at Tb. That isn't given as a value, since the 4f electrons are frozen as a round shell, which leaves out their own gradient.", "By Löwdin's projections, As's p orbital along the axis of Vzz holds 1.26 electrons, and the two across it 1.33 each on average. These counts move charge from anions to cations, so they compare only between sites with like neighbours, and to about 0.03 electron. In our tests an imbalance of under 0.2 electron followed the gradient poorly.", "At Ni, a coarser mesh of k-points may change the gradient by up to a quarter, or by 0.04 × 10²¹ V/m² where it is small."]}, "run_times": {"this_property": ["Our DFT code, r²SCAN single point with electric field gradients (14 atoms, 980 k-points): 19 s on 16 vCPUs (AMD EPYC).", "Our DFT code, r²SCAN single point with electric field gradients (14 atoms, 448 k-points): 36 s on 4 vCPUs (AMD EPYC).", "Our DFT code, r²SCAN single point (14 atoms, 448 k-points): 52 s on 4 vCPUs (AMD EPYC).", "Together these used 11 vCPU-minutes."]}}